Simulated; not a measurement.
{"material": "amorphous Si₃N₄", "defect": "B in place of Si", "method": "These results are calculated by density functional theory, in the hybrid HSE06 unless a key names another functional. The film is modelled by 6 periodic cells, with no surface, which were chosen from 32 for a low energy, a wide gap and few dangling bonds. First learned NEP potentials quenched them from the melt at about 20 K/ps and a chosen density, with springs against gas molecules, and the learned PET-MAD-S 1.6 annealed those. r²SCAN then aged each by keeping whichever of over 100 local disturbances lowered it, and r²SCAN+rVV10 relaxed it to zero stress. Plain r²SCAN then relaxed its atoms once more. Each site is a random Si atom of a cell. The film only relaxes about the defect, and isn't melted or annealed with it, so an impurity that was there during growth may be bonded otherwise. Our plane-wave PAW DFT code relaxed each charge at fixed volume and spin, first in r²SCAN (500 eV) from distorted starts and from the neighbouring charges' structures, and then in HSE06 (450 eV) from the best of those, at Γ. Spin–orbit coupling and zero-point motion are left out. Charged cells have Kumagai and Oba's correction, and vertical levels that of Gake et al., both in our own code, with the film's dielectric constants from perturbation theory in r²SCAN, at Γ in one to three of its cells.", "known_error": "In our tests, mostly on vacancies, H and main-group guests in oxides and nitrides, a site's thermodynamic level in HSE06 moved by 0.05 eV in VASP at the same structures (root mean square), by 0.2 in a cell four times as large, and by 0.2 with 60% more starts, which moved a mean of six sites by 0.1. Most hardly moved, and a few by 1 eV or more. Those starts moved HSE06's vertical levels by 0.4 eV, and formation energies in both HSE06 and r²SCAN by 0.2, apart from two sites in Si₃N₄. Where we compared them, HSE06's gaps of such cells lay from about 1.5 eV under measured ones (SiO₂ and AlN) to about 1 over (Nb₂O₅), so whether a level near an edge is in a real film's gap isn't settled.", "check_against_measurements": "We found no measured level of an identified defect in an amorphous nitride. In HSE06, eleven vertical levels in amorphous oxides were 0.9 eV from measured absorption, photoemission and detrapping energies (root mean square), which misses our bar of 0.6, though an absorption also has the attraction that these leave out. The error in a change was 1.2 eV, against 2.1 for predicting none. HSE06's thermodynamic levels in two silicate glasses failed against redox potentials in melts: under 80% of pairs were in order, and changes were worse than predicting none. A melt compensates each charge and these cells don't, and the errors follow the defect's charge, by about 1 eV for each unit.", "definitions": "A level is the Fermi level at which two relaxed charges are equal in energy, whatever barrier lies between them. A vertical level keeps the atoms of its first charge, and has no attraction between electron and hole. Each method's edges are its own highest filled and lowest empty levels of the same cell with nothing added. They can be tail states, and they and the film's own traps can lie on the miscoordinated atoms that a fast quench leaves. U is the level at which a charge gains an electron less that at which it loses one. It is given only at sites where every carrier is on or beside the defect, and the spin on the B changes in both steps with no bond between anions made or broken, so its mean needn't be the difference of the mean levels. A carrier counts as spread if under about half of it lies in a sphere of 15 atoms' volume. So small a cell can't hold a shallow, hydrogen-like state. A state with no unpaired electron is spin-restricted. Each method has its own state of each charge, which is the lowest that it found, except that one with a spread carrier has to be 0.7 eV lower to count, and one with a carrier trapped elsewhere 0.5 eV. Charges that weren't tried can be lower, as the film itself can trap further carriers. A bond is any contact within 0.45 Å of the covalent radii's sum that no third atom bridges at over 80°. Formation energies have the Fermi level at the method's own valence edge, and exchange atoms with α-rhombohedral B and Si. They leave out what the glass itself gained, where undoing the defect shows a gain. If the B held all the change, its formal valence would be the charge plus 4. An atom's spin or share is that in its Voronoi cell.", "charges_tried": ["0", "−1"], "site": "1 of 6", "place_angstrom": [8.32, 10.19, 8.65], "bonds_of_the_Si_that_was_there_in_r2scan": "N at 1.63, N at 1.72, N at 1.76, N at 1.99 Å", "the_host_cells_atoms_by_number_of_bonds_in_r2scan": {"N": {"2": 2, "3": 59, "4": 3}, "Si": {"4": 47, "5": 1}}, "structure_before_relaxing_made_from_the_r2scan_host": {"lattice_angstrom": [[10.575, -0.064, 0.261], [-0.064, 10.598, 0.263], [0.263, 0.264, 11.013]], "positions_angstrom": {"N1": [5.86, 10.84, 11.1], "N2": [1.04, 10.21, 10.11], "N3": [1.37, 6.85, 0.72], "N4": [6.43, 2.37, 1.78], "N5": [6.8, 9.66, 8.43], "N6": [8.39, 6.2, 10.45], "N7": [9.11, 1.7, 3.11], "N8": [3.41, 5.21, 10.64], "N9": [2.42, 2.71, 6.55], "N10": [6.67, 8.37, 11.04], "N11": [2.14, 8.82, 8.37], "N12": [4.31, 4.57, 7.54], "N13": [10.57, 7.93, 3.21], "N14": [2.46, 6.14, 8.75], "N15": [5.8, 4.85, 0.33], "N16": [7.61, 4.13, 3.67], "N17": [10.26, 10.36, 1.89], "N18": [6.0, 1.8, 7.98], "N19": [4.03, 0.7, 6.29], "N20": [7.78, 2.88, 6.27], "N21": [1.61, 2.52, 3.01], "N22": [7.38, 2.46, 10.07], "N23": [0.66, 5.0, 5.82], "N24": [8.38, 9.47, 3.97], "N25": [6.26, 0.21, 5.34], "N26": [8.85, 6.24, 7.53], "N27": [10.48, 2.3, 5.57], "N28": [8.78, 1.52, 8.12], "N29": [8.35, 6.68, 4.36], "N30": [3.2, 0.76, 8.81], "N31": [2.04, 1.33, 0.42], "N32": [7.31, 10.53, 1.84], "N33": [10.16, 8.44, 5.83], "N34": [1.06, 0.19, 6.83], "N35": [1.49, 5.61, 3.24], "N36": [4.04, 6.52, 1.69], "N37": [0.43, 5.0, 10.42], "N38": [5.37, 7.15, 4.33], "N39": [10.44, 2.09, 10.45], "N40": [3.53, 3.65, 1.97], "N41": [6.86, 6.54, 2.11], "N42": [10.54, 3.8, 8.13], "N43": [7.3, 8.27, 6.18], "N44": [0.49, 6.99, 7.58], "N45": [6.46, 5.39, 5.93], "N46": [9.54, 5.72, 2.01], "N47": [3.12, 4.54, 4.73], "N48": [3.68, 8.89, 10.78], "N49": [2.29, 3.32, 9.22], "N50": [8.63, 10.54, 10.34], "N51": [7.07, 4.43, 8.45], "N52": [9.64, 9.11, 8.41], "N53": [4.94, 8.86, 2.1], "N54": [4.69, 2.59, 10.42], "N55": [8.99, 0.14, 5.95], "N56": [4.15, 0.78, 2.23], "N57": [5.3, 2.98, 5.49], "N58": [2.66, 7.0, 5.89], "N59": [3.76, 9.32, 4.57], "N60": [6.28, 6.78, 8.38], "N61": [2.3, 9.06, 2.24], "N62": [4.75, 8.52, 6.75], "N63": [8.3, 3.71, 0.99], "N64": [0.56, 10.64, 4.13], "Si65": [5.8, 1.62, 9.67], "Si66": [0.72, 9.53, 2.73], "Si67": [7.63, 9.87, 5.49], "Si68": [2.42, 4.09, 3.21], "Si69": [3.72, 9.75, 2.94], "Si70": [4.95, 8.96, 0.35], "Si71": [2.12, 7.3, 7.59], "Si72": [2.7, 9.78, 9.67], "Si73": [0.77, 0.85, 11.01], "Si74": [4.17, 4.9, 0.93], "Si75": [7.39, 2.81, 8.03], "Si76": [10.58, 10.13, 5.98], "Si77": [6.89, 6.89, 5.23], "Si78": [8.92, 1.62, 9.87], "Si79": [9.34, 8.07, 4.35], "Si80": [0.84, 3.38, 6.35], "Si81": [9.26, 5.02, 0.46], "Si82": [5.87, 5.29, 7.54], "Si83": [10.4, 5.42, 7.49], "Si84": [5.35, 7.23, 2.63], "Si85": [7.79, 5.95, 8.82], "Si86": [7.97, 2.89, 2.5], "Si87": [0.63, 3.56, 9.45], "Si88": [6.81, 3.87, 5.22], "Si89": [6.26, 8.34, 7.6], "Si90": [1.91, 5.74, 4.95], "Si91": [9.7, 7.76, 7.34], "Si92": [5.56, 1.5, 6.33], "Si93": [6.71, 3.36, 0.37], "Si94": [8.81, 0.06, 2.5], "Si95": [3.34, 4.7, 8.97], "Si96": [7.46, 9.94, 11.36], "Si97": [8.1, 5.7, 3.0], "Si98": [3.16, 2.06, 9.98], "Si99": [0.45, 6.52, 2.19], "Si100": [6.74, 6.39, 0.4], "Si101": [1.89, 6.0, 10.43], "Si102": [9.05, 1.78, 6.37], "Si103": [2.88, 2.01, 1.82], "Si104": [3.81, 3.69, 6.05], "Si105": [0.2, 1.76, 3.68], "Si106": [4.66, 10.0, 5.84], "Si107": [2.61, 1.06, 7.12], "Si108": [0.65, 9.73, 8.48], "Si109": [2.79, 7.73, 1.17], "Si110": [4.08, 7.78, 5.33], "Si111": [5.81, 0.81, 1.54], "B112": [8.32, 10.19, 8.65]}}, "gap_in_hse06_ev": 4.44, "gap_in_r2scan_ev": 3.48, "levels": [{"charges": "0/−1", "above_valence_edge_in_hse06_ev": 0.89, "below_conduction_edge_in_hse06_ev": 3.55, "above_valence_edge_in_r2scan_ev": 0.34, "notes_on_hse06": ["Here the spin changes on the atoms beside the B, and hardly on the B itself."]}], "vertical_levels": [{"from_charge": "0", "to_charge": "−1", "above_valence_edge_in_hse06_ev": 1.77, "below_conduction_edge_in_hse06_ev": 2.66}, {"from_charge": "−1", "to_charge": "0", "above_valence_edge_in_hse06_ev": 0.11, "below_conduction_edge_in_hse06_ev": 4.33}], "states_in_hse06": [{"charge": "0", "unpaired_electrons": 1, "carriers": "on or beside the defect", "lowest_of_the_charges_tried_at_fermi_levels": "below 0.89 eV", "formation_energy_in_r2scan_ev": 0.48, "bonds_of_the_added_B": "N at 1.42, N at 1.43, N at 1.48 Å", "atoms_with_most_spin": [{"atom": "N5", "spin": 0.76, "from_the_added_atom_angstrom": 1.4, "bonds": "B at 1.43, Si at 1.70 Å"}], "unpaired_electrons_tried_in_either_method": [1], "starts": {"HSE06": 3, "r²SCAN": 8}, "largest_force_ev_per_angstrom": 0.029, "relaxed_positions_of_atoms_that_moved_over_0.15_angstrom": {"N5": [7.12, 9.38, 8.51], "N20": [7.67, 2.79, 6.16], "N28": [8.87, 1.92, 8.08], "N50": [8.58, 10.45, 10.22], "Si78": [8.91, 1.56, 9.72], "B112": [8.44, 9.61, 9.02]}}, {"charge": "−1", "unpaired_electrons": 0, "lowest_of_the_charges_tried_at_fermi_levels": "above 0.89 eV", "formation_energy_in_r2scan_ev": 0.82, "correction_included_in_hse06_ev": 0.28, "bonds_of_the_added_B": "N at 1.38, N at 1.47, N at 1.52 Å", "unpaired_electrons_tried_in_either_method": [0], "starts": {"HSE06": 1, "r²SCAN": 6}, "largest_force_ev_per_angstrom": 0.011, "relaxed_positions_of_atoms_that_moved_over_0.15_angstrom": {"N5": [7.04, 9.47, 8.56], "N20": [7.67, 2.8, 6.17], "N28": [8.88, 1.95, 8.08], "N50": [8.61, 10.47, 10.21], "Si78": [8.91, 1.56, 9.72], "B112": [8.34, 9.65, 8.96]}}]}